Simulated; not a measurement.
{"formula": "WCr2", "space_group": "Fd-3m", "property": "Bader charges", "method": {"name": "r²SCAN, with Bader's analysis of the density", "program": "our DFT code", "known_error": "In our tests on over 100 crystals, our DFT code's and VASP's mean charges of an element differed by 0.01 e in the median, and by about 0.3 e at most, in perchlorates, where our DFT code's match a calculation with all the electrons."}, "notes": ["A Bader charge is not an oxidation state: in a salt it's usually smaller, and in an alloy it also counts how the atoms share the space.", "Our own script averages the atoms' charges, and gives any maximum of the density on a bond between two like atoms of a non-metal or metalloid to those atoms.", "Electrons between the atoms, as in an electride, count as an atom's unless the density has a maximum there.", "The values leave out spin–orbit coupling.", "The remaining notes are on the crystal's structure and ground state.", "r²SCAN puts the magnetic metals Cr, Fe and Co too low in energy beside many of their compounds, so one that has been made can seem unstable, most of all where that element is among its competing phases."], "structure": {"origin_choice": 2, "cell": {"a": 6.765}, "sites": [["W", "8a", 0.125, 0.125, 0.125], ["Cr", "16d", 0.5, 0.5, 0.5]], "relaxed_in": "r²SCAN", "starting_structure": "a calculated one from the Open Quantum Materials Database"}, "values": {"mean_charges_e": {"W": -0.08, "Cr": 0.04}, "mean_basin_volumes_Å3": {"W": 16.9, "Cr": 10.9}}, "ground_state": {"method": "r²SCAN", "program": "our DFT code", "energy_above_hull_meV_per_atom": 268, "magnetic_order": "none"}, "run_times": {"this_property": ["Our DFT code, r²SCAN single point with Bader charges (6 atoms, 11×11×11 k-mesh): 13 s on 4 vCPUs (AMD EPYC)."]}}